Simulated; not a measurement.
{"formula": "InF3", "space_group": "R-3c", "property": "the gap's shift by zero-point motion and by warming, and its slope", "method": {"name": "the gap with temperature, starting from the crystal as relaxed in r²SCAN", "program": "VASP 6.6.1; our DFT code; the learned potential PET-OMAD; the learned potential PET-MAD", "settings": {"functional": "r2SCAN"}, "run_in": "r²SCAN", "in_general": "Second-order perturbation theory (Allen, Heine and Cardona, non-adiabatic) shifts the ground state's band edges by PBEsol's or r²SCAN's harmonic phonons, corrected for long polar waves. Thermal expansion comes from a learned potential, which relaxes the crystal itself, and its effect from the ground state's method. Anharmonicity, spin–orbit coupling and excitons are omitted. PBE's zero-point shifts mostly lie within 25% of measured ones (Miglio and others, 2020), and slopes are usually too gentle. A run that names no functional takes r²SCAN where the tool allows that for the crystal, and otherwise PBEsol. In our tests on 15 crystals, r²SCAN's zero-point shifts were 40% over measured ones at the median. PBEsol's shifts are ABINIT's or Quantum ESPRESSO 7.5's, with our own pseudopotentials. r²SCAN's are VASP's, from displaced supercells. Our scripts join the sums and work out α, the expansion, supercells' force constants and, outside ABINIT, the longest waves."}, "caution": "Some of these results are doubtful; see the notes after them.", "structure": {"cell": {"a": 5.296, "c": 14.602}, "sites": [["In", "6b", 0, 0, 0], ["F", "18e", 0.3671, 0, 0.25]], "relaxed_in": "r²SCAN", "starting_structure": "a measured one from the Crystallography Open Database"}, "values": {"zero-point_shift_of_the_gap_with_r²SCAN's_phonons_in_meV": null, "shift_of_the_gap_at_300_K_from_the_static_crystal's_with_r²SCAN's_phonons_in_meV": null, "change_of_the_gap_with_temperature_near_300_K_with_r²SCAN's_phonons_in_meV/K": null, "change_of_the_gap_with_temperature_near_300_K_at_a_fixed_lattice_with_r²SCAN's_phonons_in_meV/K": -1.96, "zero-point_shift_of_the_gap_at_a_fixed_lattice_with_r²SCAN's_phonons_in_meV": -632, "shift_of_the_gap_at_300_K_at_a_fixed_lattice_with_r²SCAN's_phonons_in_meV": -1017, "band_gap_at_300_K_with_r²SCAN's_phonons_in_eV": null, "Fröhlich_coupling_α_of_the_more_strongly_coupled_carrier_with_r²SCAN's_phonons": 9.9}, "notes_on_the_results": {"notes": ["The gap with temperature, by the non-adiabatic theory of Allen, Heine and Cardona in VASP, with r²SCAN's electrons and harmonic phonons in the ground state's own cell. Between the ground state's band edges this calculation has a gap of 5.11 eV.", "At a fixed lattice, zero-point motion moves the valence edge (at the zone-boundary point k = (0, 0.5, 1)) by +421 meV and the conduction edge (at Γ) by −211, and so the gap by −632. At 300 K these are +663, −354 and −1017 meV.", "For comparison, the long-range field of polar phonons alone would bind a hole by 415 meV (α = 9.9, with ⟨√m⟩² = 3.4 electron masses), and an electron by 159 meV (α = 3.8, with ⟨√m⟩² = 0.5 electron masses). That is Fröhlich's αħω, with ε∞ = 2.2, ε₀ = 6.1 and a mean polar phonon of 42 meV. The Born charges and ε∞ are by perturbation theory in our DFT code, with r²SCAN.", "The phonons' mean energy is 32 meV. The atoms' root mean square displacements along one axis at 0 and 300 K are, in pm: F 7.0 and 14.6; In 3.8 and 10.6.", "The crystal distorts, or has imaginary modes at rest or under a slight strain, in the learned potential PET-OMAD, which relaxes the structure in place of DFT. The thermal expansion is left out, since in the learned potential PET-MAD, which relaxes the structure in place of DFT, the crystal's phonons, averaged over its pulls and pushes, have an imaginary mode of 36i cm⁻¹. It may be unstable, or turn so under a slight strain, but a potential can also invent such a mode.", "Without the expansion there are no totals. At a fixed lattice, the gap changes by −1.960 meV/K near 300 K.", "The phonons were calculated in one supercell, of 64 atoms and with one wave vector for its electrons, and interpolated to a mesh of 16×16×16, with a correction for longer polar waves. Halving that mesh moves the shifts at 0 and 300 K by 34 and 20 meV, and the slope by 0.07 meV/K. A hole couples so strongly that it may well trap itself, which this theory leaves out. The sum's broadening, of 20 meV, makes the polar phonons' part of the slope a tenth or two too steep."]}, "run_times": {"this_calculation": ["Our DFT code, r²SCAN single point (8 atoms, 108 k-points): 2 s on 4 vCPUs (AMD EPYC).", "Our DFT code, r²SCAN DFPT permittivity and Born charges with their ground state (8 atoms, 108 k-points): 36 s on 4 vCPUs (AMD EPYC).", "The learned potential PET-OMAD, relaxation, and quasi-harmonic phonons in supercells (8-atom unit cell): 2.5 min on 4 vCPUs (AMD EPYC).", "The learned potential PET-MAD, relaxation, and quasi-harmonic phonons in supercells (8-atom unit cell): 2.8 min on 4 vCPUs (AMD EPYC).", "Our DFT code, r²SCAN single point with band energies, 3 runs (8 atoms, 108 k-points): from 3 s (bands at 8 k-points) to 3 s (bands at 11 k-points) on 4 vCPUs (Intel Xeon), summing to 9 s."]}}